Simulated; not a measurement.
{"formula": "In2Ta3Cl9", "space_group": "C2/m", "property": "electric field gradients and quadrupole couplings", "method": {"name": "r²SCAN+rVV10", "program": "dft", "known_error": "In our tests on 74 crystals, 83 quadrupole couplings of various elements lay typically 10% from the measured ones, and within 25% four times in five, though small ones can be far off."}, "notes": ["The gradients are for atoms at rest. Vzz is the tensor's principal value of largest size. A coupling is the size of eQVzz/h, for the isotope's tabulated quadrupole moment Q (Stone, IAEA, INDC(NDS)-0833, 2021). A site's number counts its element's sites in the structure's order.", "Spin–orbit coupling is left out, which can move the gradients at and beside In and Ta. In our tests it moved some heavy elements' by next to nothing, and Bi's in Bi₂Se₃ by over half.", "The remaining notes are on the crystal's structure and ground state.", "The gap of a halide in r²SCAN+rVV10 is typically 25 to 35% too narrow, by our tests.", "With spin–orbit coupling a gap in r²SCAN+rVV10 is usually too narrow, so it needn't be nearer the real one than the gap without."], "caution": "Some of these results are doubtful; see the notes after them.", "values": {"sites": {"In": {"Vzz_1e21_V_per_m2": 4.17, "asymmetry": 0.65, "isotope": "115In", "quadrupole_coupling_size_MHz": 77.8, "highest_NQR_line_MHz": 12.5}, "Ta1": {"Vzz_1e21_V_per_m2": -22.0, "asymmetry": 0.02, "isotope": "181Ta", "quadrupole_coupling_size_MHz": 1689, "highest_NQR_line_MHz": 362}, "Ta2": {"Vzz_1e21_V_per_m2": -18.7, "asymmetry": 0.38, "isotope": "181Ta", "quadrupole_coupling_size_MHz": 1431, "highest_NQR_line_MHz": 302}, "Cl1": {"Vzz_1e21_V_per_m2": -9.39, "asymmetry": 0.74, "Vzz_axis": "at 85° to its shortest bond (to Ta)", "isotope": "35Cl", "quadrupole_coupling_size_MHz": 18.5, "highest_NQR_line_MHz": 10.1}, "Cl2": {"Vzz_1e21_V_per_m2": -8.76, "asymmetry": 0.91, "Vzz_axis": "at 90° to its shortest bond (to Ta)", "isotope": "35Cl", "quadrupole_coupling_size_MHz": 17.3, "highest_NQR_line_MHz": 9.76}, "Cl3": {"Vzz_1e21_V_per_m2": 10.5, "asymmetry": 0.56, "Vzz_axis": "towards a neighbouring Ta", "isotope": "35Cl", "quadrupole_coupling_size_MHz": 20.7, "highest_NQR_line_MHz": 10.9}, "Cl4": {"Vzz_1e21_V_per_m2": -9.08, "asymmetry": 0.72, "Vzz_axis": "at 90° to its shortest bond (to Ta)", "isotope": "35Cl", "quadrupole_coupling_size_MHz": 17.9, "highest_NQR_line_MHz": 9.72}, "Cl5": {"Vzz_1e21_V_per_m2": 6.91, "asymmetry": 0.61, "Vzz_axis": "towards a neighbouring Ta", "isotope": "35Cl", "quadrupole_coupling_size_MHz": 13.6, "highest_NQR_line_MHz": 7.23}, "Cl6": {"Vzz_1e21_V_per_m2": -9.05, "asymmetry": 0.74, "Vzz_axis": "at 88° to its shortest bond (to Ta)", "isotope": "35Cl", "quadrupole_coupling_size_MHz": 17.9, "highest_NQR_line_MHz": 9.71}}}, "structure": {"cell": {"a": 11.067, "b": 14.834, "c": 9.483, "beta": 117.2}, "sites": [["In", "8j", 0.1007, 0.1477, 0.34], ["Ta", "4i", 0.3992, 0, 0.1345], ["Ta", "8j", 0.1274, 0.4035, 0.1417], ["Cl", "4g", 0, 0.2686, 0], ["Cl", "4i", 0.1908, 0, 0.6609], ["Cl", "4i", 0.2698, 0, 0.3022], ["Cl", "8j", 0.033, 0.3838, 0.3294], ["Cl", "8j", 0.2096, 0.2218, 0.6745], ["Cl", "8j", 0.2288, 0.1163, 0.9908]], "relaxed_in": "r²SCAN+rVV10", "starting_structure": "a calculated one from the Materials Project"}, "ground_state": {"method": "r²SCAN+rVV10", "program": "dft", "energy_above_hull_meV_per_atom": 0, "magnetic_order": "none"}, "notes_on_the_results": {"notes": ["By Löwdin's projections, Cl1's p orbital along the axis of Vzz holds 1.87 electrons, and the two across it 1.71 each on average; Cl3's p orbital along the axis of Vzz holds 1.71 electrons, and the two across it 1.88 each on average; Cl4's p orbital along the axis of Vzz holds 1.87 electrons, and the two across it 1.71 each on average. These counts move charge from anions to cations, so they compare only between sites with like neighbours, and to about 0.03 electron. In our tests an imbalance of under 0.2 electron followed the gradient poorly.", "Where the asymmetry is near 1, Vzz's sign and axis say little."]}, "run_times": {"this_property": ["r²SCAN+rVV10 single point with electric field gradients (28 atoms, 60 k-points): 23 s on 16 vCPUs (AMD EPYC).", "r²SCAN+rVV10 single point (28 atoms, 60 k-points): 36 s on 16 vCPUs (AMD EPYC).", "Together these used 16 vCPU-minutes."]}}